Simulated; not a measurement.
{"material": "amorphous Si₇₂Ba₁₉Mg₉ oxynitride with 59% N", "family": "silicate glasses and oxynitrides", "design": {"base": "Si", "second": "Ba", "second_percent": 19, "third": "Mg", "third_percent": 9, "fourth": null, "fourth_percent": 0, "nitrogen": 59}, "nominal_atomic_percent": {"Ba": 8.16, "Mg": 3.87, "N": 33.66, "O": 23.39, "Si": 30.93}, "method": "The learned potential PET-MAD-S 1.6 cooled 6 melts of about 101 atoms (starting temperature 3400 to 4200 K) at 76 to 93 K/ps, with its pressure corrected to DFT's, to 45% of their starting temperature, and then to 300 K in a few ps. r²SCAN+rVV10 then relaxed each glass's atoms and volume at 0 K. Springs kept the hot anions from pairing. So fast a quench leaves more disorder than a real glass has, and the composition may really crystallise or unmix. VASP then calculated the cells in r²SCAN+rVV10 at one k-point, without spin. A cell counts as relaxed if no force is over 0.15 eV/Å. A learned potential proposes how the ions follow a strain or a field, and directions in which it slides are pinned. That can leave one cell's modulus a fifth too high. The moduli are Voigt's averages, an upper bound. Neighbours are counted within 1.32 times the cation's usual distance to its three nearest anions, and their means are over the cations. The mean bond length averages each kind of bond's median. The formation energy is from the elements' crystals and molecules, whose runs had their own cutoff and k-meshes, with no correction. The electrons' responses are plain r²SCAN's. The spectrum is of independent electrons on a finer mesh, with the empty bands raised by HSE06's shift. Tauc's line is fitted where α is 30,000 to 200,000 per cm, and no gap is given where it ends well below the cells' lowest transitions. The index is at 633 nm, from ε∞ in a finite field, with that spectrum's dispersion.", "check_against_measurements": {"summary": "Against measurements on dense films and bulk glasses of oxides and oxynitrides, this method's mean error, and its root-mean-square error in a change, were: density 1% low and 5% (45 cases); Young's modulus 18% low and 21% (29 cases); index 1% high and 3% (34 cases); dielectric constant κ 3% low and 37% (76 cases); Tauc gap 13% low and 23% (31 cases, and 1 with no value). Over amorphous materials of all sorts, they were 1% high and 2% for 50 bond lengths, and 1% high and 13% for 53 coordination numbers. No formation energy or thermal conductivity was compared.", "properties": {"density": {"bar": "met", "least_change_taken_as_resolved": "12%"}, "Young's modulus": {"bar": "missed, with an error in a change of 21% (23% among films), against a bar of 11% and 64% for predicting no change", "least_change_taken_as_resolved": "26%"}, "refractive index": {"bar": "missed, with an error in a change of 4.1% among films, against a bar of 3.5% and 19% for predicting no change", "least_change_taken_as_resolved": "7%"}, "dielectric constant κ": {"bar": "missed, with an error in a change of 37% (45% among films), against a bar of 15% and 90% for predicting no change", "least_change_taken_as_resolved": "45%"}, "Tauc gap": {"bar": "missed, with an error in a change of 23%, against a bar of 9% and 39% for predicting no change", "least_change_taken_as_resolved": "26%"}, "mean bond length": {"bar": "missed, with an error in a change of 2.7% among films, against a bar of 2% and 22% for predicting no change", "least_change_taken_as_resolved": "4%"}, "mean coordination number": {"bar": "missed, with an error in a change of 13% (15% among films), against a bar of 10% and 69% for predicting no change", "least_change_taken_as_resolved": "17%"}}}, "density_g_per_cm3": {"mean": 3.47, "standard_error": 0.026, "cells": 6}, "youngs_modulus_gpa": {"mean": 107.654, "standard_error": 4.218, "cells": 6}, "refractive_index": {"mean": 1.836, "standard_error": 0.007, "cells": 4}, "static_dielectric_constant": {"mean": 9.138, "standard_error": 0.298, "cells": 4}, "tauc_gap_ev": {"mean": 4.366, "standard_error": 0.087, "cells": 4}, "mean_coordination": {"mean": 4.685, "standard_error": 0.03, "cells": 6}, "mean_bond_length_angstrom": {"mean": 2.098, "standard_error": 0.009, "cells": 6}, "formation_energy_ev_per_atom": {"mean": -1.897, "standard_error": 0.01, "cells": 6}, "reuss_lower_bound_on_youngs_modulus_gpa": 101.768, "neighbours": {"Ba": {"N": {"number": 3.959, "median_distance_angstrom": 2.957}, "O": {"number": 3.551, "median_distance_angstrom": 2.842}}, "Mg": {"N": {"number": 3.0, "median_distance_angstrom": 2.084}, "O": {"number": 1.5, "median_distance_angstrom": 2.086}}, "N": {"Ba": {"number": 0.951, "median_distance_angstrom": 2.957}, "Mg": {"number": 0.353, "median_distance_angstrom": 2.084}, "Si": {"number": 2.422, "median_distance_angstrom": 1.72}}, "O": {"Ba": {"number": 1.234, "median_distance_angstrom": 2.842}, "Mg": {"number": 0.255, "median_distance_angstrom": 2.086}, "Si": {"number": 1.759, "median_distance_angstrom": 1.66}}, "Si": {"N": {"number": 2.642, "median_distance_angstrom": 1.72}, "O": {"number": 1.326, "median_distance_angstrom": 1.66}}}, "spectrum": {"note": "Near and below the gap it includes the defect states that so fast a quench leaves.", "photon_energy_ev": [3.4, 3.9, 4.4, 4.9, 5.4, 5.9, 6.4, 6.9, 7.4], "epsilon_2": [0.009, 0.047, 0.079, 0.189, 0.38, 0.686, 1.158, 1.7, 2.166]}, "notes_on_the_results": {"remarks": ["HSE06's highest filled and lowest empty levels at Γ, which may be a defect's, lie 3.52, 3.03, 3.42, 3.68 eV apart in the cells. It puts the six levels on each side of the gap 0.90 eV further apart, on average, than r²SCAN does.", "Tauc's line is fitted to the cells' mean r²SCAN spectrum of independent electrons, raised by that much, where α is 30,000 to 200,000 cm⁻¹. α first reaches 10,000 cm⁻¹ at 4.50 eV and 100,000 cm⁻¹ at 5.95 eV.", "The cells' own indices are 1.854, 1.834, 1.821, 1.834, and those cells' mean density is 3.450 g/cm³."]}, "run_times": ["melt and quench on the learned potential PET-MAD-S 1.6 (with VASP's single points, to correct its pressure), 6 runs (100 to 103 atoms): 3,896 to 6,998 s each on 4 vCPUs (AMD EPYC, Intel Xeon).", "r²SCAN+rVV10 relaxation in VASP, 6 runs (100 to 103 atoms): 322 to 910 s each on 16 vCPUs (AMD EPYC, Intel Xeon).", "r²SCAN response to a field in VASP, 4 runs (100 to 103 atoms): 1,116 to 1,883 s each on 16 vCPUs (AMD EPYC).", "r²SCAN+rVV10 force constants in VASP, 4 runs (100 to 103 atoms): 482 to 698 s each on 16 vCPUs (AMD EPYC, Intel Xeon).", "r²SCAN+rVV10 elastic constants in VASP, 6 runs (100 to 103 atoms): 784 to 1,155 s each on 16 vCPUs (AMD EPYC, Intel Xeon).", "HSE06 levels in VASP, 4 runs (100 to 103 atoms): 154 to 244 s each on 16 vCPUs (AMD EPYC).", "r²SCAN optical spectrum in VASP, 4 runs (100 to 103 atoms): 554 to 765 s each on 16 vCPUs (AMD EPYC, Intel Xeon).", "r²SCAN response to a field in VASP (again, by damped steps, as the Born charges had missed their sum rule) (102 atoms): 2,463 s on 16 vCPUs (AMD EPYC)."]}